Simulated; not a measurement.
{"formula": "ZnAsF5", "space_group": "C2/c", "property": "effective masses", "method": {"name": "r²SCAN without spin–orbit coupling or phonons, as the bare bands' conductivity masses, averaged over each edge's carriers at 300 K", "program": "The DFT code and BoltzTraP2 26.3.1"}, "notes": ["A carrier's mass is the harmonic mean over directions.", "The distance to the next band is the least at one k-point, among the states within 0.1 eV of the edge.", "Coordinates of k are in the reciprocal axes of the conventional cell.", "The remaining notes are on the crystal's structure and ground state.", "The gap of a halide in r²SCAN is typically 25 to 35% too narrow, by our tests."], "caution": "Some of these results are doubtful; see the notes after them.", "values": {"electron_mass_mₑ": 4.3, "electron_masses_by_direction_mₑ": {"at 6° from c": 2.1, "at 6° from the normal to the bc plane": 7.8, "along b": 12}, "electron_density_of_states_mass_mₑ": 12, "effective_density_of_conduction_states_at_300_K_per_cm3": 1.1e+21, "conduction_bottom_at": "near k = (0.37, 0.59, 0.06)", "distance_to_the_next_conduction_band_eV": 0.0, "hole_mass_mₑ": 2.8, "hole_masses_by_direction_mₑ": {"at 5° from [101]": 1.2, "at 4° from [10−1]": 6.1, "along b": 19}, "hole_density_of_states_mass_mₑ": 7.3, "effective_density_of_valence_states_at_300_K_per_cm3": 5e+20, "valence_top_at": "zone-boundary point k = (0.5, 0.5, 0)", "distance_to_the_next_valence_band_eV": 0.28}, "structure": {"cell": {"a": 7.144, "b": 7.391, "c": 7.218, "beta": 102.6}, "sites": [["Zn", "4a", 0, 0, 0], ["As", "4e", 0, 0.441, 0.25], ["F", "4e", 0, 0.9152, 0.25], ["F", "8f", 0.1027, 0.2704, 0.1307], ["F", "8f", 0.2216, 0.4242, 0.4632]], "relaxed_in": "r²SCAN", "starting_structure": "a calculated one from the Alexandria database"}, "ground_state": {"method": "r²SCAN", "program": "dft", "energy_above_hull_meV_per_atom": 96, "magnetic_order": "none"}, "notes_on_the_results": {"notes": ["HSE06 puts the conduction bottom at Γ, so the electrons' masses may differ from these.", "The remaining notes are on the crystal's structure and ground state.", "The crystal's relaxation moved far from the starting structure."], "on_the_method": {"known_error": "We have no test on bands as narrow as its electrons', whose masses depend strongly on the functional, and whose real carriers often hop as small polarons, while in our tests the holes' masses of nine semiconductors were 13% off HSE06's."}}, "run_times": {"this_property": ["r²SCAN single point with band energies, 5 runs (14 atoms, 50 k-points): from 8 s (bands at 88 k-points) to 12 s (bands at 320 k-points) on 16 vCPUs (AMD EPYC), summing to 52 s.", "r²SCAN single point with band energies (14 atoms, 50 k-points, bands at 1 k-point): 8 s on 4 vCPUs (AMD EPYC).", "BoltzTraP2, band interpolation and Boltzmann transport (14 atoms, 5 bands, 608 irreducible k-points): 9 s on 4 vCPUs (Intel Xeon).", "Together these used 15 vCPU-minutes."]}}